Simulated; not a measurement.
{"material": "GaN with B on 16.7% of the cation sites, as a (0001) film at +1% biaxial strain", "series": ["GaN with 8 X on cation sites, in a cell of 48 formula units, as a film at +1% strain: the element X changes", "Wurtzites with 8 B on cation sites, in a cell of 48 formula units, as a film at +1% strain: the host changes", "GaN with n B on cation sites, in a cell of 48 formula units, as a film at +1% strain: the number n changes", "GaN with 8 B on cation sites, in a cell of 48 formula units, as a film: the strain changes"], "method": "Plane-wave PAW DFT in our DFT code, with static nuclei, in a neutral periodic cell of 48 formula units, Ga40B8N48. Structures were searched with the learned potential PET-MAD, which also proposed the steps, and relaxed on r²SCAN+rVV10's forces at the k-point (¼, ¼, ¼). Values in r²SCAN, PBEsol and LDA are each relaxed again in that functional, on its own lattice, and HSE06's are single points on the r²SCAN+rVV10 structures. Energies, gaps and charges are taken on four k-points that include Γ, after a search for lower electronic states, which also tries spin in the main method, and in the others if the gap is narrow. A gap is between the last filled and the first empty level there, a defect's included. The smooth cutoff is centred at 570 eV, or 510 eV in HSE06. The film is a bulk cell with no surfaces, whose plane is held at this strain from the same composition's stress-free wurtzite phase (positive is tensile). Its height is free. The cations are in one fixed quasi-random arrangement. Coordinations are Hoppe's effective ones, with their weighted bond lengths. The dopants' and vacancies' sites aren't searched again in the reversed state, so it can differ in energy. Uniform reversal is a climbing elastic band on which the columns of atoms along c are held in step. The atoms are otherwise free. A barrier is its top over the starting state. That top wasn't tested for a second unstable direction, so a lower way may lie beside it. The polarisation is half the charge that a reversal moves along c, by Berry phases. Those phases, and the images' and the reversed state's energies, are at (¼, ¼, ¼). The steepest slope is the field along c at which the band's own path would run downhill throughout. Nothing is relaxed in a field, so it only estimates the intrinsic coercive field. Real films switch by nuclei and moving walls, at lower fields. The free path holds no atoms, and its barrier depends on the cell's size. It was searched with PET-MAD, on which its way between the saddles rests. The other methods have only the saddle that is highest in the main one.", "known_errors": ["The checks against measurements give mean differences, for r²SCAN+rVV10 unless another method is named. Our marks were set beforehand. A value's is in brackets, and changes between compositions or stresses have to be within 50% of their size, with 80% going the right way.", "The polarisation, against the remanent one of AlScN, AlBN, AlYN, AlGdN, GaScN and ZnMgO films: 7% off on 15 values (mark 10%); the changes are 37% off; 6 of 6 go the right way. This met our marks.", "The steepest slope of a uniform reversal's energy against its polarisation, in stress-free cells, against alloy films' coercive fields: 4.0 times as large on 9 values (mark 50%). This missed our marks. In clamped AlScN it's 6 times. Films switch by nuclei and moving walls.", "That slope's relative changes, against those of coercive fields: the changes are 39% off; 12 of 14 go the right way. This met our marks.", "Barriers have no measured values. Other dopants weren't checked, nor the effects of vacancies.", "VASP's r²SCAN+rVV10 differs by 1% on 6 barriers (of 228 meV per formula unit on average).", "In undoped crystals, on 24 barriers (of 409 meV per formula unit on average), the differences from the RPA are 3% for r²SCAN+rVV10, 4% for r²SCAN, 8% for PBEsol, 4% for LDA and 2% for HSE06.", "The free path is searched twice, the second time harder, and the lower sound one is kept. ", "Our DFT code warns that the Berry phases' mesh is coarse, but 2×2×4 k-points changed 7 polarisations by 0.2% at most.", "Another quasi-random arrangement of the dopants changed 12 uniform barriers by 4% on average, and 19 meV per formula unit at most."], "starting_state": {"r²SCAN+rVV10": {"a_A": 3.101, "c_A": 4.996, "c_over_a": 1.611, "mean_u": 0.3789, "least_and_most_buckling_of_a_column_A": [0.52, 0.84], "volume_per_cation_site_A3": 20.8, "by_element": {"Ga": {"coordination": 4.0, "bond_A": 1.942, "bader_charge_e": 1.66}, "B": {"coordination": 3.8, "bond_A": 1.642, "bader_charge_e": 2.19}, "N": {"coordination": 3.4, "bond_A": 1.845, "bader_charge_e": -1.75}}, "mean_stress_in_the_plane_GPa": 4.3}, "gap_eV": {"r²SCAN+rVV10": 2.76, "HSE06": 3.66}}, "uniform_reversal": {"by the layered hexagonal structure": {"motion": "Each buckled layer flattens, and buckles the other way.", "barrier_meV_per_formula_unit": {"r²SCAN+rVV10": 394.3, "r²SCAN": 379.7, "PBEsol": 389.4, "LDA": 413.9, "HSE06": 383.7}, "polarisation_uC_per_cm2": {"r²SCAN+rVV10": 139.9, "r²SCAN": 138.3, "PBEsol": 139.6, "LDA": 141.9}, "steepest_slope_as_a_field_there_and_back_MV_per_cm": {"r²SCAN+rVV10": [36.5, 35.3], "r²SCAN": [35.8, 34.7], "PBEsol": [36.3, 35.3], "LDA": [39.1, 37.8]}, "reversed_state's_energy_meV_per_formula_unit": {"r²SCAN+rVV10": 1.5, "r²SCAN": 1.7, "PBEsol": 2.5, "LDA": 2.5}, "r²SCAN+rVV10": {"anions'_mean_travel_against_the_cations_A": 1.214, "effective_charge_of_an_anion_over_that_travel_e": -2.99, "images": {"charge_switched_uC_per_cm2": [0.0, 2.0, 7.8, 16.4, 27.9, 40.9, 53.8, 66.6, 80.0, 93.8, 107.9, 122.5, 141.4, 152.7, 166.5, 180.2, 194.3, 207.4, 220.4, 233.3, 245.8, 256.9, 266.7, 274.7, 278.7, 279.7], "energy_meV_per_formula_unit": [0.0, 5.9, 28.4, 66.7, 121.1, 180.0, 233.3, 279.3, 319.8, 352.0, 375.0, 389.1, 395.4, 393.0, 382.8, 363.1, 332.0, 293.8, 248.8, 198.6, 145.5, 95.1, 50.3, 17.5, 3.5, 1.5], "largest_force_left_eV_per_A": 0.04}}, "top": {"r²SCAN+rVV10": {"a_A": 3.101, "c_A": 5.22, "c_over_a": 1.683, "mean_u": 0.5015, "least_and_most_buckling_of_a_column_A": [-0.05, 0.0], "volume_per_cation_site_A3": 21.74, "by_element": {"Ga": {"coordination": 3.3, "bond_A": 1.884, "bader_charge_e": 1.68}, "B": {"coordination": 2.9, "bond_A": 1.496, "bader_charge_e": 2.27}, "N": {"coordination": 2.5, "bond_A": 1.725, "bader_charge_e": -1.78}}, "mean_stress_in_the_plane_GPa": -3.3}, "gap_eV": {"r²SCAN+rVV10": 2.15, "HSE06": 3.03}}}}, "lowest_free_path_found": {"search": "PET-MAD relaxed 10 paths, towards 1 reversed state. The one that was kept, by its r²SCAN+rVV10 top, began as the route by the layered hexagonal structure, taken by single columns. It has 23 high summits in PET-MAD, of which r²SCAN+rVV10 refined 2.", "barrier_meV_per_formula_unit": {"r²SCAN+rVV10": 103.1, "r²SCAN": 98.3, "PBEsol": 96.7, "LDA": 103.9, "HSE06": 94.3}, "r²SCAN+rVV10": {"barrier_eV_per_cell": 4.95, "barrier_over_the_lowest_uniform_one": 0.26, "columns_at_the_top": {"under a fifth of the way": 13, "on their way": 1, "over four fifths of the way": 10}}, "top": {"r²SCAN+rVV10": {"a_A": 3.101, "c_A": 5.083, "c_over_a": 1.639, "mean_u": 0.4807, "least_and_most_buckling_of_a_column_A": [-0.77, 0.93], "volume_per_cation_site_A3": 21.16, "by_element": {"Ga": {"coordination": 3.9, "bond_A": 1.937, "bader_charge_e": 1.66}, "B": {"coordination": 3.9, "bond_A": 1.639, "bader_charge_e": 2.21}, "N": {"coordination": 3.4, "bond_A": 1.84, "bader_charge_e": -1.75}}, "mean_stress_in_the_plane_GPa": 2.8}, "gap_eV": {"r²SCAN+rVV10": 2.63, "HSE06": 3.52}}}, "changes": {"from": "GaN with B on 16.7% of the cation sites, as a (0001) film at 0% biaxial strain", "the barrier to uniform reversal by the layered hexagonal structure, in meV per formula unit": {"r²SCAN+rVV10": -21.7, "r²SCAN": -17.3, "PBEsol": -20.6, "LDA": -23.1, "HSE06": -18.3, "methods_agree_on_the_sign": "yes"}, "the barrier on the lowest free path found, in meV per formula unit": {"r²SCAN+rVV10": -8.5, "r²SCAN": -5.9, "PBEsol": -11.6, "LDA": -13.3, "HSE06": -7.7, "methods_agree_on_the_sign": "yes"}, "the polarisation that reverses by the layered hexagonal structure, in μC/cm²": {"r²SCAN+rVV10": -2.2, "r²SCAN": -3.0, "PBEsol": -2.6, "LDA": -3.7, "methods_agree_on_the_sign": "yes"}}, "r²SCAN+rVV10_structure_at_the_top_by_the_layered_hexagonal_structure": {"cell_A": [[9.303, 0.0, 0.0], [0.0, 10.742, 0.0], [0.0, 0.0, 10.441]], "fractional_positions": {"Ga": "0.9880 0.9994 0.9906; 0.1628 0.2570 0.9888; 0.9852 0.1817 0.2235; 0.1636 0.4299 0.2150; 0.0150 0.9981 0.4476; 0.1780 0.2464 0.4472; 0.0100 0.1618 0.7153; 0.1875 0.4288 0.7215; 0.9914 0.5024 0.9661; 0.1712 0.7428 0.0058; 0.9783 0.6587 0.2230; 0.1731 0.9106 0.2020; 0.0097 0.5001 0.4722; 0.1850 0.7439 0.4328; 0.0205 0.6720 0.7163; 0.1802 0.9044 0.7361; 0.3445 0.9969 0.9720; 0.5125 0.2434 0.0003; 0.3328 0.1595 0.1976; 0.5051 0.4333 0.2201; 0.4774 0.2513 0.4451; 0.3371 0.1794 0.7459; 0.3441 0.5065 0.9769; 0.5098 0.7582 0.9557; 0.5044 0.8969 0.2264; 0.4822 0.7406 0.4840; 0.4914 0.9135 0.7108; 0.8252 0.2385 0.9426; 0.6699 0.1774 0.2484; 0.6497 0.0010 0.4691; 0.8353 0.2555 0.4923; 0.6461 0.1784 0.6908; 0.8298 0.4172 0.7143; 0.6661 0.4975 0.9523; 0.8285 0.7612 0.9552; 0.8204 0.9069 0.2471; 0.6474 0.4970 0.4887; 0.8330 0.7446 0.4839; 0.6594 0.6620 0.7140; 0.8330 0.9237 0.6903", "B": "0.3297 0.9925 0.4658; 0.4950 0.4292 0.7258; 0.3503 0.6586 0.2129; 0.3314 0.4981 0.4562; 0.3455 0.6612 0.7273; 0.6683 0.9994 0.9689; 0.8251 0.4284 0.2224; 0.6643 0.6538 0.2222", "N": "0.9953 0.9942 0.2253; 0.1700 0.2546 0.2275; 0.9972 0.1713 0.4409; 0.1945 0.4243 0.4571; 0.0115 0.9926 0.7139; 0.1685 0.2591 0.7097; 0.9949 0.1699 0.9991; 0.1669 0.4265 0.9813; 0.9692 0.4847 0.2239; 0.2032 0.7337 0.2226; 0.0020 0.6703 0.4313; 0.1950 0.9202 0.4606; 0.0086 0.5037 0.7154; 0.2057 0.7307 0.7170; 0.9897 0.6713 0.0095; 0.1605 0.9131 0.9784; 0.3453 0.9898 0.1781; 0.4947 0.2557 0.2265; 0.3311 0.1309 0.4670; 0.4685 0.4274 0.4376; 0.3375 0.0071 0.7614; 0.4900 0.2898 0.7191; 0.3331 0.1724 0.9777; 0.5088 0.4140 0.0074; 0.3328 0.5263 0.2015; 0.5070 0.7148 0.2254; 0.3302 0.6312 0.4706; 0.4645 0.9174 0.4671; 0.3629 0.5153 0.7409; 0.4749 0.7398 0.7166; 0.3429 0.6759 0.9707; 0.5343 0.9282 0.9705; 0.6587 0.0043 0.2630; 0.8194 0.2900 0.2210; 0.6573 0.1795 0.4740; 0.8318 0.4263 0.5113; 0.6556 0.0027 0.6759; 0.8330 0.2395 0.7148; 0.6651 0.1370 0.9663; 0.8317 0.4102 0.9266; 0.6898 0.5142 0.2268; 0.7900 0.7361 0.2229; 0.6600 0.6689 0.5142; 0.8359 0.9171 0.4694; 0.6366 0.4856 0.7140; 0.8433 0.7506 0.7169; 0.6703 0.6647 0.9279; 0.8062 0.9324 0.9690"}}, "run_times": ["one route's r²SCAN+rVV10 relaxations and elastic bands in our DFT code, with starts and steps from PET-MAD (96 atoms): 3,377 s on 8 vCPUs (Intel Xeon).", "a search for paths with PET-MAD, and its r²SCAN+rVV10 saddles in our DFT code, 2 runs (96 atoms): 3,822 to 4,361 s each on 16 vCPUs (Intel Xeon, Intel Xeon 6975P-C).", "r²SCAN+rVV10 single points in our DFT code, with a search for lower electronic states and Bader charges (96 atoms): 329 s on 16 vCPUs (AMD EPYC 9755).", "the phases, bands and saddle relaxed again in r²SCAN, in our DFT code, with steps from PET-MAD (96 atoms): 2,631 s on 8 vCPUs (Intel Xeon).", "r²SCAN single points in our DFT code, with a search for lower electronic states (96 atoms): 71 s on 16 vCPUs (AMD EPYC 9755).", "the phases, bands and saddle relaxed again in PBEsol, in our DFT code, with steps from PET-MAD (96 atoms): 694 s on 8 vCPUs (AMD EPYC).", "PBEsol single points in our DFT code, with a search for lower electronic states (96 atoms): 29 s on 16 vCPUs (AMD EPYC).", "the phases, bands and saddle relaxed again in LDA, in our DFT code, with steps from PET-MAD (96 atoms): 1,257 s on 8 vCPUs (Intel Xeon).", "LDA single points in our DFT code, with a search for lower electronic states (96 atoms): 30 s on 16 vCPUs (AMD EPYC).", "HSE06 single points in our DFT code, with a search for lower electronic states (96 atoms): 675 s on 16 vCPUs (AMD EPYC).", "r²SCAN+rVV10 single points in our DFT code, with a search for lower electronic states and Berry phases (96 atoms): 255 s on 16 vCPUs (Intel Xeon 6975P-C).", "r²SCAN single points in our DFT code, with a search for lower electronic states and Berry phases (96 atoms): 275 s on 16 vCPUs (Intel Xeon).", "PBEsol single points in our DFT code, with a search for lower electronic states and Berry phases (96 atoms): 417 s on 16 vCPUs (Intel Xeon).", "LDA single points in our DFT code, with a search for lower electronic states and Berry phases (96 atoms): 105 s on 16 vCPUs (AMD EPYC)."]}